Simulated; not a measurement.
{"formula": "RbH2I3O9", "space_group": "P1", "property": "Bader charges", "method": {"name": "r²SCAN, with Bader's analysis of the density", "program": "our DFT code", "known_error": "In our tests on over 100 crystals, our DFT code's and VASP's mean charges of an element differed by 0.01 e in the median, and by about 0.3 e at most, in perchlorates, where our DFT code's match a calculation with all the electrons."}, "notes": ["Sites are numbered by element in the order of the structure's list, and are given only where an element's atoms differ by 0.05 e or more.", "A Bader charge is not an oxidation state: in a salt it's usually smaller, and in an alloy it also counts how the atoms share the space.", "Our own script averages the atoms' charges, and gives any maximum of the density on a bond between two like atoms of a non-metal or metalloid to those atoms.", "The values leave out spin–orbit coupling.", "The remaining notes are on the crystal's structure and ground state.", "The gap in r²SCAN is typically 20 to 30% too narrow, by our tests."], "structure": {"cell": {"a": 7.482, "b": 7.591, "c": 8.245, "alpha": 77.96, "beta": 85.04, "gamma": 82.76}, "sites": [["Rb", "1a", 0, 0, 0], ["Rb", "1a", 0.2767, 0.63, 0.3044], ["H", "1a", 0.1271, 0.8703, 0.6398], ["H", "1a", 0.1652, 0.3113, 0.6815], ["H", "1a", 0.5654, 0.2275, 0.4782], ["H", "1a", 0.7156, 0.4057, 0.8189], ["I", "1a", 0.2992, 0.5148, 0.8151], ["I", "1a", 0.4918, 0.1343, 0.2321], ["I", "1a", 0.5409, 0.9434, 0.8007], ["I", "1a", 0.7482, 0.6876, 0.4878], ["I", "1a", 0.7844, 0.5016, 0.0652], ["I", "1a", 0.9771, 0.1483, 0.4664], ["O", "1a", 0.0022, 0.5773, 0.0563], ["O", "1a", 0.0472, 0.355, 0.5002], ["O", "1a", 0.1034, 0.0015, 0.6488], ["O", "1a", 0.1792, 0.6534, 0.6457], ["O", "1a", 0.2297, 0.287, 0.7861], ["O", "1a", 0.2734, 0.0584, 0.2426], ["O", "1a", 0.3763, 0.7886, 0.9009], ["O", "1a", 0.4482, 0.2426, 0.4249], ["O", "1a", 0.4534, 0.3532, 0.0944], ["O", "1a", 0.5212, 0.4798, 0.7162], ["O", "1a", 0.5509, 0.851, 0.4999], ["O", "1a", 0.5955, 0.0179, 0.985], ["O", "1a", 0.6788, 0.6124, 0.308], ["O", "1a", 0.7409, 0.7832, 0.7954], ["O", "1a", 0.7581, 0.1626, 0.5759], ["O", "1a", 0.8251, 0.2812, 0.2043], ["O", "1a", 0.8308, 0.3875, 0.8754], ["O", "1a", 0.9103, 0.8381, 0.3819]], "relaxed_in": "r²SCAN", "starting_structure": "a measured one from the Crystallography Open Database"}, "values": {"mean_charges_e": {"Rb": 0.9, "H": 0.65, "I": 2.7, "O": -1.14}, "charges_of_unlike_sites_e": {"O1": -1.12, "O2": -1.12, "O3": -1.18, "O4": -1.12, "O5": -1.17, "O6": -1.12, "O7": -1.14, "O8": -1.16, "O9": -1.15, "O10": -1.13, "O11": -1.12, "O12": -1.15, "O13": -1.15, "O14": -1.12, "O15": -1.14, "O16": -1.15, "O17": -1.16, "O18": -1.15}, "mean_basin_volumes_Å3": {"Rb": 26.3, "H": 1.5, "I": 16.3, "O": 16.5}}, "ground_state": {"method": "r²SCAN", "program": "our DFT code", "energy_above_hull_meV_per_atom": 0, "magnetic_order": "none"}, "run_times": {"this_property": ["Our DFT code, r²SCAN single point with Bader charges (30 atoms, 90 k-points): 50 s on 16 vCPUs (AMD EPYC)."]}}